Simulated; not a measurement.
{"formula": "C11H12N2O4S", "space_group": "P-1", "property": "Bader charges", "method": {"name": "r²SCAN+rVV10, with Bader's analysis of the density", "program": "our DFT code", "known_error": "In our tests on over 100 crystals, our DFT code's and VASP's mean charges of an element differed by 0.01 e in the median, and by about 0.3 e at most, in perchlorates, where our DFT code's match a calculation with all the electrons."}, "notes": ["Sites are numbered by element in the order of the structure's list, and are given only where an element's atoms differ by 0.05 e or more.", "A Bader charge is not an oxidation state: in a salt it's usually smaller, and in an alloy it also counts how the atoms share the space.", "Our own script averages the atoms' charges, and gives any maximum of the density on a bond between two like atoms of a non-metal or metalloid to those atoms.", "The remaining notes are on the crystal's structure and ground state.", "In a crystal of molecules, the gap in r²SCAN+rVV10 was typically 35 to 45% narrower than by G₀W₀ in our tests."], "values": {"mean_charges_e": {"C": 0.3, "H": 0.07, "O": -1.28, "N": -1.39, "S": 3.79}, "charges_of_unlike_sites_e": {"C1": 0.32, "C2": 0.33, "C3": 0.51, "C4": -0.03, "C5": 1.21, "C6": -0.01, "C7": 0.5, "C8": 0.01, "C9": -0.03, "C10": 0.43, "C11": 0.01, "H1": 0.08, "H2": 0.06, "H3": 0.07, "H4": 0.05, "H5": 0.08, "H6": 0.07, "H7": 0.05, "H8": 0.03, "H9": 0.06, "H10": 0.04, "H11": 0.11, "H12": 0.12, "O1": -1.12, "O2": -1.37, "O3": -1.38, "O4": -1.23, "N1": -1.25, "N2": -1.52}, "mean_basin_volumes_Å3": {"C": 8.8, "H": 6.2, "O": 16.2, "N": 13.3, "S": 4.1}}, "structure": {"cell": {"a": 8.132, "b": 8.766, "c": 8.872, "alpha": 95.07, "beta": 105.9, "gamma": 113.71}, "sites": [["C", "2i", 0.044, 0.4329, 0.2719], ["C", "2i", 0.075, 0.8243, 0.6273], ["C", "2i", 0.1198, 0.2379, 0.4987], ["C", "2i", 0.1284, 0.1063, 0.8907], ["C", "2i", 0.1716, 0.8401, 0.9202], ["C", "2i", 0.1916, 0.2803, 0.9418], ["C", "2i", 0.2346, 0.4888, 0.4052], ["C", "2i", 0.2315, 0.0236, 0.9681], ["C", "2i", 0.3585, 0.3751, 0.0727], ["C", "2i", 0.3921, 0.1209, 0.1045], ["C", "2i", 0.4591, 0.2951, 0.1558], ["H", "2i", -0.0055, 0.0325, 0.7932], ["H", "2i", 0.0428, 0.5151, 0.6876], ["H", "2i", 0.0672, 0.4781, 0.1654], ["H", "2i", 0.106, 0.1956, 0.6084], ["H", "2i", 0.1541, 0.9627, 0.6607], ["H", "2i", 0.1096, 0.3417, 0.8806], ["H", "2i", 0.1591, 0.7757, 0.5782], ["H", "2i", 0.2094, 0.1909, 0.456], ["H", "2i", 0.3049, 0.6277, 0.4464], ["H", "2i", 0.3277, 0.4497, 0.36], ["H", "2i", 0.4086, 0.5114, 0.1129], ["H", "2i", 0.4135, 0.6328, 0.74], ["O", "2i", 0.2113, 0.4197, 0.5414], ["O", "2i", 0.249, 0.8664, 0.3028], ["O", "2i", 0.4898, 0.7824, 0.2597], ["O", "2i", 0.4918, 0.0431, 0.1918], ["N", "2i", 0.0553, 0.754, 0.7692], ["N", "2i", 0.2261, 0.7536, 0.0219], ["S", "2i", 0.357, 0.8502, 0.2037]], "relaxed_in": "r²SCAN+rVV10", "starting_structure": "a measured one from the Crystallography Open Database"}, "ground_state": {"method": "r²SCAN+rVV10", "program": "our DFT code", "energy_above_hull_meV_per_atom": 262, "magnetic_order": "none"}, "notes_on_the_results": {"notes": ["The remaining notes are on the crystal's structure and ground state.", "Its volume ends 7% smaller than in the measured structure from which it began. The calculation leaves out thermal and zero-point expansion."]}, "run_times": {"this_property": ["Our DFT code, r²SCAN+rVV10 single point with Bader charges (60 atoms, 80 k-points): 46 s on 16 vCPUs (AMD EPYC)."]}}